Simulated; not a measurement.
{"formula": "Ba4Bi3ScO12", "space_group": "Im-3m", "property": "optical response and colour of a metal", "method": {"name": "r²SCAN", "program": "dft", "known_error": "In our tests on 21 metals, its reflectance near 633 nm missed the measured one by 4 percentage points in the median, but by 19 to 28 in copper, TiN and AuAl₂, and in an earlier test by 38 in VN."}, "notes": ["The spectrum is that of independent particles, without local fields or spin–orbit coupling. The free electrons' damping isn't calculated, but taken as 0.1 eV. The transitions between bands are smeared by 0.1 eV, and their lifetimes, which would smooth peaks and dips, are left out.", "A reflectance is a flat surface's at normal incidence, and the colour is that of its mirror reflection in daylight. They and ε are means over polarisations. The film is free-standing and has that mean ε, and the sunlight is AM1.5G. The sphere is far smaller than the wavelength, and a value for a range is a mean over photon energy. The dip is the lowest clear local minimum from 390 to 750 nm, and its place is only rough.", "The lowest plasmon is taken as the first energy at which ε₁ rises through zero with an ε₂ under 2, or under 5 if that zero is sharp. The strongest peak of energy loss can lie far higher."], "caution": "The crystal's structure or ground state is in some doubt; see the notes after the results.", "values": {"unscreened_plasma_energy_of_free_electrons_eV": 1.8, "lowest_plasmon_eV": 0.95, "interband_onset_eV": null, "width_of_clear_window_above_plasmon_eV": 0.69, "reflectance_percent": {"450 nm": 14, "550 nm": 20, "633 nm": 18, "650 nm": 18}, "permittivity_at_633_nm": {"ε1": 5.1, "ε2": 2.3}, "dip_in_reflectance": {"wavelength_nm": 410, "reflectance_percent": 12}, "interband_ε2": {"0.5 eV": 2.5, "0.75 eV": 0.99, "1 eV": 0.55, "1.25 eV": 0.53, "1.5 eV": 0.79, "2 eV": 2.2, "3 eV": 1.7, "5 eV": 3.4}, "colour_CIELAB": {"L*": 50, "a*": -7, "b*": 9, "C*": 11}, "sunlight_absorbed_by_an_opaque_piece_percent": 80, "daylight_through_a_10_nm_film_percent": 72, "absorption_of_a_small_sphere_in_water_um2_per_um3": {"400 to 700 nm": 9.8, "700 to 1350 nm": 3.2}, "mean_interband_ε2_from_800_to_2500_nm": 0.88}, "structure": {"cell": {"a": 8.571}, "sites": [["Ba", "8c", 0.25, 0.25, 0.25], ["Bi", "6b", 0, 0.5, 0.5], ["Sc", "2a", 0, 0, 0], ["O", "12d", 0.25, 0, 0.5], ["O", "12e", 0.2476, 0, 0]], "relaxed_in": "r²SCAN", "starting_structure": "a calculated one from the Alexandria database"}, "ground_state": {"method": "r²SCAN", "program": "dft", "energy_above_hull_meV_per_atom": 47, "magnetic_order": "none"}, "notes_on_the_results": {"notes": ["With the transitions between bands, the lowest plasmon lies at 0.95 eV, where the mean ε₁ rises through zero and ε₂, with the free electrons' part, is 0.98.", "Up to 8 eV, the mean ε₂ of the transitions between bands has local peaks of 3.7 at 2.4 eV, 3.6 at 5.2 eV and 5.3 at 6.8 eV. It is already over 1 at 0.3 eV, the lowest energy that is looked at, so no onset is given. But it falls under 1 higher up. Counting only energies below 5 eV, it stays there longest from 0.75 eV, and that stretch ends at 1.63 eV. It stays under 1 from the plasmon up to 1.63 eV, which is a clear window of 0.69 eV.", "Between 0.5 and 5 eV, a small sphere of it in water absorbs with its most prominent peak at 0.76 eV, where its cross-section for each volume is 47 μm² per μm³ and ε is −3.3 + 1.7i. The sphere's plasmon needs ε₁ near −3.5 and a small ε₂.", "The remaining notes are on the crystal's structure and ground state.", "By the formula's charges, its Bi has a partly filled s shell, so in the real crystal those ions may split into two valences and open a gap. In our tests BaBiO₃, SrBiO₃ and BiO₂ were metals with one Bi site, but had gaps in lower forms with two."]}, "run_times": {"this_property": ["r²SCAN single point with independent-particle optics (20 atoms, 6×6×6 k-mesh, 205 bands, k·p interpolation between the k-points): 3.4 min on 4 vCPUs (Intel Xeon)."]}}